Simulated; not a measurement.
{"formula": "LiTlRuBr6", "space_group": "P312", "property": "electric field gradients and quadrupole couplings", "method": {"name": "r²SCAN+rVV10", "program": "dft", "known_error": "In our tests on 74 crystals, none a known magnet or with a U, 83 quadrupole couplings lay typically 10% from the measured ones, but small ones can be far off, and in four salts with nearly degenerate d orbitals Fe's Mössbauer splittings were mostly 1.6 to 3 times too large."}, "notes": ["The gradients are for atoms at rest. Vzz is the tensor's principal value of largest size. A coupling is the size of eQVzz/h, for the isotope's tabulated quadrupole moment Q (Stone, IAEA, INDC(NDS)-0833, 2021).", "Spin–orbit coupling is left out, which can move the gradients at and beside Tl. In our tests it moved some heavy elements' by next to nothing, and Bi's in Bi₂Se₃ by over half.", "We haven't compared a gradient at Tl with measurement, so the known error doesn't cover it.", "The gradients are those of the magnetic state, whose order, uneven filling of the orbitals or slight distortion can give a site a gradient or an asymmetry that the structure's symmetry forbids. Where it makes a site's atoms differ, the largest is given. An NQR line leaves out the hyperfine field of that order, which would split it.", "The remaining notes are on the crystal's structure and ground state.", "Without a U, the gap in r²SCAN+rVV10 of a compound with moments on an open d shell can be several times too narrow.", "The magnetic orders were compared without spin–orbit coupling, which is strong on Ru, and can change which is lowest.", "r²SCAN+rVV10 can choose the wrong magnetic order, or give one to a crystal that really has none."], "values": {"sites": {"Li": {"Vzz_1e21_V_per_m2": 0.016, "asymmetry": 0.0, "isotope": "7Li", "quadrupole_coupling_size_MHz": 0.016, "highest_NQR_line_MHz": 0.008}, "Tl": {"Vzz_1e21_V_per_m2": -4.06, "asymmetry": 0.0}, "Ru": {"Vzz_1e21_V_per_m2": -18.7, "asymmetry": 0.0, "isotope": "101Ru", "quadrupole_coupling_size_MHz": 207, "highest_NQR_line_MHz": 62.2}, "Br": {"Vzz_1e21_V_per_m2": 36.7, "asymmetry": 0.34, "Vzz_axis": "towards a neighbouring Ru", "isotope": "79Br", "quadrupole_coupling_size_MHz": 274, "highest_NQR_line_MHz": 140}}}, "structure": {"cell": {"a": 6.729, "c": 6.768}, "sites": [["Li", "1a", 0, 0, 0], ["Tl", "1d", "1/3", "2/3", 0.5], ["Ru", "1e", "2/3", "1/3", 0], ["Br", "6l", 0.3522, 0.0501, 0.7841]], "relaxed_in": "r²SCAN+rVV10", "starting_structure": "a calculated one from the Alexandria database"}, "ground_state": {"method": "r²SCAN+rVV10", "program": "dft", "energy_above_hull_meV_per_atom": 55, "magnetic_order": "antiferromagnetic"}, "notes_on_the_results": {"notes": ["By Löwdin's projections, Br's p orbital along the axis of Vzz holds 1.56 electrons, and the two across it 1.89 each on average. These counts move charge from anions to cations, so they compare only between sites with like neighbours, and to about 0.03 electron. In our tests such counts followed large changes of a gradient, but not always those of about 10%."]}, "run_times": {"this_property": ["r²SCAN+rVV10 single point with electric field gradients (18 atoms, 75 k-points, spin-polarised): 40 s on 16 vCPUs (Intel Xeon).", "r²SCAN+rVV10 single point (18 atoms, 75 k-points, spin-polarised): 31 s on 16 vCPUs (Intel Xeon).", "Together these used 19 vCPU-minutes."]}}